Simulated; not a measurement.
{"what": "Modifying a surface, as before an etch: OH replaced by Cl, on α-quartz SiO₂(10-10) with 7.6 vicinal silanols per nm²", "coverage": "10 exchanges in the cell, which is 7.6 per nm², or 2 for each (1×1) cell of the unreconstructed face", "series": "The coverage changes, through 1, 3, 7 and 10 in the cell.", "method": "Plane-wave PAW DFT in our DFT code, with a smooth cutoff centred on 570 eV, a Γ-centred 2×2 mesh, a dipole correction, and Gaussian smearing of 0.02 eV, extrapolated to zero. Slabs and gases were relaxed in r²SCAN+rVV10. RPBE, rev-vdW-DF2 and HSE06 are single points on the r²SCAN+rVV10 structures and lattice, and of those only rev-vdW-DF2 has dispersion. The cell keeps the untreated lattice, so a modified layer can be strained. Energies have no zero-point, thermal or spin–orbit terms, and none is a barrier. Each slab's energy had a search for lower electronic states, spin-polarised ones included (a lighter one in HSE06). Each gas is the lowest of a few shapes, in each functional's own lowest spin, which needn't be the measured ground state.", "starting_surface": "H₂₀O₇₀Si₃₀, over 130.8 Å². The slab was cut from the bulk crystal, with six planes of Si. Its lowest layers are held at the bulk's places, and their cut bonds are capped with OH. Its top was annealed with the learned potential PET-MAD-S 1.6, and r²SCAN+rVV10 then chose among several forms.", "search": "Basin hopping with short anneals, on the learned potentials PET-MAD-XS and PET-MAD-S (1.6), which have no spin, tried 19,207 structures, with the added atoms on the surface, in its bonds and beneath it. The lowest structures with other added elements were also tried here, first on a learned potential. The surface's own atoms could move, but none was added or lost beyond the exchange, which fixes only the net composition. A structure didn't count if a molecule had come off (but for a hydride that hydrogen bonds hold), if two like added atoms had bonded, if one lay among the held atoms, or if it stood over 6 Å above the starting top. DFT calculated 16 of them and relaxed 3, with PET-MAD-S choosing the optimiser's steps. The lowest in this cell needn't be the real surface's form, nor one that it can reach.", "known_errors": "This surface's values haven't been checked against measurements. On elemental metals, r²SCAN+rVV10 overbound 14 measured adatoms by a mean 12% of their bonds (0.41 eV), and RPBE erred by 5%. Against nine measured enthalpies of reactions among main-group gases, the bare electronic energies were off by a mean 2% (0.16 eV) in r²SCAN+rVV10, 8% in RPBE, 5% in rev-vdW-DF2 and 2% in HSE06. Against four of tungsten's fluorides, which also lack spin–orbit coupling, r²SCAN+rVV10 overbound by a mean 7% (0.9 eV). Removal energies haven't been checked against measurements, and aren't etch rates. They can jump by several eV between coverages, with how well the hole heals. Of about 1,600 whose remaining atoms another calculation also reached, a fifth were over 10% lower with the rest in its lowest known form. RPBE's removal energies can be far below the others'. In one test each on Si, TiN and HfO₂, relaxing the slabs in RPBE at its own volume raised them by 1, 5 and 19% (up to 0.65 eV), which closed under a fifth of that difference. A second search, twice as hard and from another seed, ended over 0.05 eV a cell above or below the first in 3 of 78 plain overlayers, and in 33 of 76 rebuilt layers. Those 33 differed by a median 3% of the mean reaction energy (0.04 eV), and four by over 10%. On the same structures and one k-point, VASP differed from our DFT code by a mean 0.7% in both 173 reaction energies (0.01 eV) and 100 removal energies (0.03 eV).", "lowest_structure_in_r²SCAN+rVV10": "The added atoms lie on the surface, and break none of its back bonds.", "reaction_energies_eV (negative is downhill)": [{"reaction": "OH(surface) + HCl(g) → Cl(surface) + H₂O(g)", "mean_from_the_starting_surface": {"r²SCAN+rVV10": 0.42, "RPBE": 0.48, "rev-vdW-DF2": 0.41, "HSE06": 0.48}, "methods_on_its_sign": "they agree", "mean_from_7_to_10_in_the_cell": {"r²SCAN+rVV10": 0.4, "RPBE": 0.48, "rev-vdW-DF2": 0.38, "HSE06": 0.46}}, {"reaction": "OH(surface) + 1/2 Cl₂(g) → Cl(surface) + 1/2 O₂(g) + 1/2 H₂(g)", "mean_from_the_starting_surface": {"r²SCAN+rVV10": 1.94, "RPBE": 1.94, "rev-vdW-DF2": 1.97, "HSE06": 2.12}, "methods_on_its_sign": "they agree"}], "taking_off_an_atom": {"about": "The energy to take one atom of the surface into the gas, alone or with ligands from within 5 Å. PET-MAD-S ranked up to 12 unlike atoms that have enough within that reach, mostly with only their own and the nearest others, and DFT relaxed what the easiest of those left behind. That had no further search, so each value is an upper bound on its reaction's energy in this cell. A lone atom was taken from a modified site. Bonds and moves are net changes, since a like atom can drop into the hole. Only these products were tried.", "from_this_surface": [{"leaves_as": "SiCl₄(g)", "its_unpaired_electrons_in_r²SCAN+rVV10": 0, "energy_eV": {"r²SCAN+rVV10": 4.37, "RPBE": 1.46, "rev-vdW-DF2": 3.72, "HSE06": 3.05}, "methods_on_the_sign": "they agree", "bonds_cut": {"Si–O": 3, "Si–Cl": 3}, "net_bonds_gained_by_the_rest": {"Si–O": 3}, "its_ligands": "It had 1 of its 4 ligands, and took 3 from other atoms.", "atoms_tried": 2, "largest_move_of_the_rest_Å": 1.8}]}, "the_modified_layer": {"about": "All in r²SCAN+rVV10, as means over each group. For the surface's own atoms, two numbers are the values before and after the modification. Bonds are judged by distance. A back bond joins two of the starting surface's atoms, other than H and terminal groups, and counts as broken once it's 25% longer or another atom has gone into it. ICOHP (more negative for a stronger covalent bond, and not a bond energy) and the bond order ICOBI come from our DFT code's own, still provisional projection, and compare only between bonds of the same elements. Bader's charges are left out where their basins are in doubt. Löwdin's depend on the projection, and show only trends.", "added_atoms": [{"atoms": "10 Cl, bonded to 1 Si", "height_over_those_Å": 1.8, "Bader_charge_e": -0.78, "Löwdin_charge_e": -0.21, "Cl–Si": {"length_Å": 2.016, "ICOHP_eV": -8.35, "ICOBI": 0.92}}], "lowest_and_highest_added_atom_over_the_starting_top_Å": [-0.14, 0.49], "mean_distance_to_the_nearest_like_added_atom_Å": {"Cl": 3.24}, "the_surface's_atoms": [{"atoms": "10 Si, bonded to 1 Cl of the added atoms", "rise_Å": -0.21, "Bader_charge_e": [3.36, 3.29], "change_of_Löwdin_charge_e": -0.16, "back_bonds_an_atom": {"before": 3.0, "kept": 3.0}, "kept_back_bonds": {"to": "O", "length_Å": [1.616, 1.615], "ICOHP_eV": [-9.04, -8.82], "ICOBI": [0.753, 0.748]}}], "broken_back_bonds_in_the_cell": 0}, "levels_eV": {"about": "The edges are the highest filled and lowest empty levels on the mesh, from the vacuum over the top face. The whole slab's are often states of its untreated back, so the upper half's take only levels with a third or more of their weight above about the starting slab's middle, and can jump by 1 eV or more as a level crosses that share. They are a thin slab's, which may be surface states, and aren't the bulk's ionisation energy or electron affinity.", "edges": {"r²SCAN+rVV10": {"before": {"whole_slab": [-8.49, -2.05], "upper_half": [-8.49, -2.05]}, "after": {"whole_slab": [-8.25, -2.27], "upper_half": [-8.25, -1.43]}}, "HSE06": {"before": {"whole_slab": [-9.4, -1.85], "upper_half": [-9.4, -1.43]}, "after": {"whole_slab": [-8.93, -2.09], "upper_half": [-8.93, -1.27]}}}, "rise_of_the_vacuum_level_over_the_held_atoms'_potential": {"r²SCAN+rVV10": 0.29, "RPBE": 0.3, "rev-vdW-DF2": 0.24, "HSE06": 0.27}}, "other_structures": {"others_that_r²SCAN+rVV10_relaxed_to_within_0.01_to_0.2_eV_a_cell": 0, "some_with_other_sites_or_bonds (which needn't be the next lowest)": [{"r²SCAN+rVV10_energy_above_this_one_eV_a_cell": 1.03, "added_atoms": "9 Cl bonded to 1 Si; 1 Cl bonded to 1 Si, with at least one of those over 0.6 Å above it. Broken bonds of the surface's own: 1. New ones: 1."}]}, "structure": {"about": "Relaxed in r²SCAN+rVV10, in Cartesian Å, and without its 65 deepest atoms.", "cell": [[11.121, 0.0, 0.0], [0.937, 11.766, 0.0], [0.0, 0.0, 29.0]], "added": ["Cl 5.78 3.23 11.51", "Cl 10.05 0.88 11.51", "Cl 1.52 5.58 11.51", "Cl 4.12 10.29 11.51", "Cl 8.38 7.94 11.51", "Cl 0.71 8.65 10.88", "Cl 7.57 11.00 10.88", "Cl 2.37 1.59 10.88", "Cl 9.23 3.94 10.88", "Cl 4.97 6.30 10.88"], "others": ["Si 4.39 9.85 9.56", "Si 6.05 2.79 9.56", "Si 8.65 7.49 9.56", "Si 10.31 0.43 9.56", "Si 1.79 5.14 9.56", "O 9.83 6.41 9.47", "O 2.97 4.06 9.47", "O 5.57 8.77 9.47", "O 1.31 11.12 9.47", "O 7.23 1.71 9.47", "Si 3.10 2.48 9.22", "Si 1.43 9.54 9.22", "Si 7.36 0.12 9.22", "Si 9.96 4.83 9.22", "Si 5.70 7.18 9.22", "O 0.40 4.51 8.98", "O 3.00 9.22 8.98", "O 4.66 2.16 8.98", "O 9.86 11.57 8.98", "O 7.26 6.87 8.98", "O 2.27 6.37 8.62", "O 4.86 11.07 8.62", "O 6.53 4.01 8.62", "O 9.13 8.72 8.62", "O 10.79 1.66 8.62", "O 2.23 2.07 7.92", "O 11.69 9.13 7.92", "O 7.43 11.49 7.92", "O 9.09 4.43 7.92", "O 4.83 6.78 7.92", "Si 7.62 4.00 7.41", "Si 10.21 8.71 7.41", "Si 5.95 11.06 7.41", "Si 0.76 1.65 7.41", "Si 3.35 6.35 7.41"]}, "run_times": ["r²SCAN+rVV10 relaxation of the starting surface in our DFT code, with other functionals' single points (120 atoms): 678 s on 16 vCPUs (Intel Xeon).", "r²SCAN+rVV10 relaxations of a gas in our DFT code, with other functionals' single points, 6 runs (2 to 5 atoms): 29 to 800 s each on 8 vCPUs (AMD EPYC).", "r²SCAN+rVV10 relaxations with the treatment undone, in our DFT code (120 atoms): 878 s on 16 vCPUs (AMD EPYC 9755).", "HSE06 single points in our DFT code, from r²SCAN+rVV10's states, 2 runs (110 to 120 atoms): 42 to 51 s each on one H100.", "basin hopping on the learned potentials PET-MAD-XS and PET-MAD-S (1.6), 2 runs (110 atoms): 1,974 to 2,204 s each on 16 vCPUs (Intel Xeon).", "r²SCAN+rVV10 relaxations of a coverage's candidates in our DFT code, with other functionals' single points (110 atoms): 1,008 s on 16 vCPUs (AMD EPYC).", "relaxations with a learned potential, and not DFT (110 atoms): 1 s on one shared H100.", "r²SCAN+rVV10 relaxations of the surfaces that products leave behind, in our DFT code, with other functionals' single points (105 atoms): 581 s on 16 vCPUs (AMD EPYC 9755)."]}